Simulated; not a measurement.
{"formula": "La7Al", "space_group": "Fm-3m", "property": "relaxed structure and formation energy", "method": {"name": "r²SCAN", "program": "dft", "known_error": "On alloys and other crystals with few anions or none in our tests, it missed measured formation enthalpies by 0.05 eV per atom and volumes by 1.5% on average. Its competing phases and elements may have used any of our builds. Put on one zero, their energies agreed within 0.13 meV per atom in nine of ten, but about one magnetic run in fifty ended in another state."}, "notes": ["A learned potential took the relaxation's first steps, and DFT finished it. No distortion of lower symmetry was looked for, except any that an order of spins or orbitals brings, so the crystal may be unstable against one.", "The hull is built from a list of measured and predicted phases of these elements, in the same method. Most of those were relaxed by a learned potential and then loosely by DFT, which in a few left the potential's cell as it was.", "The states at the Fermi level are averaged over about 0.1 eV.", "A label such as La1 counts that element's sites, in the structure's order.", "The formation energy is relative to double hcp La and fcc Al.", "Our list of phases has no other structure of this formula, so none was compared."], "structure": {"cell": {"a": 10.198}, "sites": [["La", "4a", 0, 0, 0], ["La", "24d", 0, 0.25, 0.25], ["Al", "4b", 0.5, 0.5, 0.5]], "relaxed_in": "r²SCAN", "before_relaxation": {"source": "a calculated one from the Alexandria database", "space_group": "Fm-3m", "cell": {"a": 10.185}, "sites": [["La", "4a", 0, 0, 0], ["La", "24d", 0, 0.25, 0.25], ["Al", "4b", 0.5, 0.5, 0.5]]}}, "values": {"formation_energy_eV_per_atom": -0.055, "energy_above_hull_meV_per_atom": 74, "cohesive_energy_eV_per_atom": 3.94, "band_gap_eV": 0.0, "states_at_fermi_level_per_eV_per_atom": 1.09, "unenhanced_sommerfeld_coefficient_mJ_per_K2_per_mol_of_atoms": 2.56, "density_g_per_cm3": 6.26, "volume_Å3_per_atom": 33.14, "magnetic_order": "none", "dimensions_of_bonding": 3, "is_polar": false, "nearest_neighbours_Å": {"La–Al": 3.61, "La–La": 3.61}, "neighbours": {"La1": "12 La at 3.61 Å [cuboctahedron]", "La2": "10 La at 3.61 Å and 2 Al at 3.61 Å [cuboctahedron]", "Al": "12 La at 3.61 Å [cuboctahedron]"}, "lowest_mixture_of_other_formulas": [{"formula": "La3Al", "space_group": "P6_3/mmc", "share_of_atoms": 0.5, "formation_energy_eV_per_atom": -0.259, "structure_is_from": "the Materials Project"}, {"formula": "La", "share_of_atoms": 0.5}], "energy_above_that_mixture_meV_per_atom": 74}, "notes_on_the_results": {"notes": ["No lower state came from starting with parallel or opposed spins."]}, "run_times": {"relaxation_and_ground_state": ["The learned potential PET-MAD, first guess at the structure, which DFT may not use (8 atoms): 14 s on 4 vCPUs (Intel Xeon).", "r²SCAN single point, 15 runs (8 atoms): from 5 s (128 k-points, light settings) to 15 s (5×5×5 k-mesh, spin-polarised, light settings) on 4 vCPUs (AMD EPYC), summing to 2.7 min.", "r²SCAN single point, 2 runs (16 atoms, 64 k-points, spin-polarised, light settings): 15 to 16 s each on 16 vCPUs (AMD EPYC).", "r²SCAN relaxation (8 atoms, 5×5×5 k-mesh, 2 steps): 7 s on 4 vCPUs (AMD EPYC).", "r²SCAN single point with band energies (8 atoms, 6×6×6 k-mesh, bands at 47 k-points): 24 s on 4 vCPUs (AMD EPYC).", "Together these used 22 vCPU-minutes."]}}